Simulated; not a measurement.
{"formula": "Pa6CBr15", "space_group": "Im-3m", "property": "relaxed structure and formation energy", "method": {"name": "r²SCAN+rVV10", "program": "dft", "known_error": "On compounds of Pa to Cm in our tests, with or without rVV10, it missed over 50 measured formation enthalpies by 0.07 to 0.08 eV per atom and 147 volumes by 2.2% on average. Its competing phases and elements may have used any of our builds. Put on one zero, their energies agreed within 0.13 meV per atom in nine of ten, but about one magnetic run in fifty ended in another state."}, "notes": ["A learned potential took the relaxation's first steps, and DFT finished it. No distortion of lower symmetry was looked for, except any that an order of spins or orbitals brings, so the crystal may be unstable against one.", "The hull is built from a list of measured and predicted phases of these elements, in the same method. Most of those were relaxed by a learned potential and then loosely by DFT, which in a few left the potential's cell as it was.", "In our tests the cohesive energies of Th to Cm missed by up to 1 eV per atom.", "A label such as Br1 counts that element's sites, in the structure's order.", "Our list of phases has no other structure of this formula, so none was compared.", "Few compounds of Pa have been made, so a missing competing phase is likelier than usual.", "A partly filled 5f shell has several states in r²SCAN, and a calculation can end in one that is up to 0.1 eV per atom above the lowest, with another gap and another ranking of the magnetic orders.", "The moments on protactinium are the spins alone, without the orbital moment, which opposes the spin and is usually as large or larger. The real moments on protactinium, and their order, may be quite different, or they may vanish.", "Protactinium has no stable isotope, so this crystal is radioactive.", "r²SCAN+rVV10 can choose the wrong magnetic order, or give one to a crystal that really has none."], "caution": "Some of these results are doubtful; see the notes after them.", "structure": {"cell": {"a": 11.039}, "sites": [["Pa", "12e", 0.228, 0, 0], ["C", "2a", 0, 0, 0], ["Br", "6b", 0, 0.5, 0.5], ["Br", "24h", 0, 0.2568, 0.2568]], "relaxed_in": "r²SCAN+rVV10", "before_relaxation": {"source": "a calculated one from the Alexandria database", "space_group": "Im-3m", "cell": {"a": 11.202}, "sites": [["Pa", "12e", 0.2235, 0, 0], ["C", "2a", 0, 0, 0], ["Br", "6b", 0, 0.5, 0.5], ["Br", "24h", 0, 0.2527, 0.2527]]}}, "values": {"formation_energy_eV_per_atom": -1.464, "energy_above_hull_meV_per_atom": 83, "cohesive_energy_eV_per_atom": 4.7, "band_gap_eV": 0.44, "gap_is_direct": false, "least_direct_gap_eV": 0.51, "density_g_per_cm3": 6.41, "volume_Å3_per_atom": 30.57, "magnetic_order": "ferrimagnetic", "kind_of_order_is_decided_in_this_method": false, "net_moment_μB_per_formula_unit": 3.0, "dimensions_of_bonding": 3, "is_polar": false, "nearest_neighbours_Å": {"Pa–C": 2.52, "Pa–Br": 2.85}, "neighbours": {"Pa": "1 C at 2.52 Å, 5 Br (4 at 2.85 and 1 at 3.00 Å) and 4 Pa at 3.56 Å [PaCBr₅ octahedron, angles 84 to 96°]", "C": "6 Pa at 2.52 Å", "Br1": "2 Pa at 3.00 Å (180° apart)", "Br2": "2 Pa at 2.85 Å (77° apart)"}, "lowest_mixture_of_other_formulas": [{"formula": "PaBr3", "space_group": "Cmcm", "share_of_atoms": 0.818, "formation_energy_eV_per_atom": -1.637, "structure_is_by_analogy": true}, {"formula": "Pa2CBr2", "space_group": "R-3m", "share_of_atoms": 0.114, "formation_energy_eV_per_atom": -1.159, "structure_is_from": "Alexandria"}, {"formula": "PaCBr", "space_group": "C2/m", "share_of_atoms": 0.068, "formation_energy_eV_per_atom": -1.123, "structure_is_from": "Alexandria"}], "energy_above_that_mixture_meV_per_atom": 83}, "notes_on_the_results": {"notes": ["Through its 1 C and 5 Br, Pa shares edges with 4 Pa, and corners with 2 Pa (Pa–C/Br–Pa 180°).", "The formation energy is relative to tetragonal Pa, graphite and solid Br₂.", "The magnetic order is undecided, since the lowest states are too close to rank with confidence.", "In its magnetic order, a distortion strains the crystal by up to 0.5% and shifts atoms by up to 0.05 Å, which is averaged out in the structure that is given.", "The band gap runs from the top of the valence bands at Γ in the majority spin to the bottom of the conduction bands at P in the other. The least direct gap within one spin lies at a point near k = (0.49, 0.19, 0.05). r²SCAN puts the filled 5f levels of protactinium too high and the empty ones too low, so the real gap may be much wider than r²SCAN's, as it was by 1.5 to 2 eV in our tests of three dioxides. Spin–orbit coupling, which is left out, splits the 5f bands of protactinium, and may change the band gap markedly. Here k is in the reciprocal axes of the conventional cell.", "Its bands and formation energy have no values with spin–orbit coupling, since the further runs for that didn't find the crystal's gap again, even without the coupling. In r²SCAN+rVV10 their gaps are 0.18 eV with it and 0.25 eV without it, on their own k-mesh."]}, "run_times": {"relaxation_and_ground_state": ["The learned potential PET-MAD, first guess at the structure, which DFT may not use (22 atoms): 10 s on 4 vCPUs (AMD EPYC).", "r²SCAN+rVV10 single point, 3 runs (22 atoms): from 20 s (4×4×4 k-mesh, light settings) to 30 s (3×3×3 k-mesh, spin-polarised) on 4 vCPUs (Intel Xeon), summing to 78 s.", "r²SCAN+rVV10 single point, 16 runs (spin-polarised): from 12 s (22 atoms, 6×6×6 k-mesh) to 4.2 min (44 atoms, 32 k-points, light settings) on 16 vCPUs, summing to 12 min.", "r²SCAN+rVV10 relaxation, 6 runs (spin-polarised): from 12 s (22 atoms, 3×3×3 k-mesh, 5 steps) to 96 s (22 atoms, 192 k-points, 4 steps) on 16 vCPUs, summing to 4.4 min.", "r²SCAN+rVV10 single point, 5 runs (spin-polarised): from 1.7 min (22 atoms, 4×4×4 k-mesh, light settings) to 35 min (44 atoms, 32 k-points, light settings) on 16 vCPUs (Intel Xeon), summing to 52 min.", "r²SCAN+rVV10 relaxation (22 atoms, 4×4×4 k-mesh, spin-polarised, 7 steps): 6.4 min on 16 vCPUs (Intel Xeon).", "r²SCAN+rVV10 single point with band energies, 4 runs (22 atoms, spin-polarised): from 11 s (3×3×3 k-mesh, bands at 11 k-points) to 2.6 min (4×4×4 k-mesh, bands at 37 k-points) on 16 vCPUs, summing to 4.0 min.", "r²SCAN+rVV10+SOC single point with band energies, 2 runs (22 atoms, 3×3×3 k-mesh): 25 s (with a search for the band edges over many further k-points) and 74 s (bands at 11 k-points) on 16 vCPUs.", "Together these used 22 vCPU-hours."]}}